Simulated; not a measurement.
{"formula": "Ba2Zr7O16", "space_group": "R-3", "property": "point defect", "of": {"defect": "Dy on Ba's site"}, "method": {"name": "r²SCAN supercell at one k-point, searched from several starting structures in PBEsol, corrected for its size, and set against HSE06's band edges, with the 4f electrons of Dy held in the core, as many as Dy³⁺ has", "program": "VASP 6.6.1, with our DFT code for the band edges and the permittivity, and pydefect 0.10.1 for the correction", "known_error": "This sort of defect wasn't checked systematically, but donors' levels deeper than 0.1 eV were 0.4 eV from measured ones on average, and anion vacancies' 0.6 eV; any level at which the 4f shell of Dy gains or loses an electron is missing, and so is any charge that needs one; formation energies were 0.5 eV off for Schottky and Frenkel pairs, nearly all in halides, and a like calculation of neutral oxygen vacancies was 0.8 eV off."}, "notes": ["Charges from +1 to −1 were calculated, in a supercell of 75 atoms whose images lie 9.8 Å apart. There, at one mean-value k-point, away from Γ, VASP relaxed eleven defect structures with PBEsol, and then, with r²SCAN, the best at each charge that the defect held. A relaxation stops, often at its first step in the second functional, once it is predicted to gain under 4 meV more in the first or 8 meV in the second, and that gain is counted. One that runs out of steps may have up to 50 meV left. The size correction (after Kumagai and Oba) uses a static permittivity of 21 to 24 by axis.", "This Dy has its usual valence at a charge of +1, so at −1 the last electrons may be trapped on the host's atoms beside it. Only the nearest neighbours are listed, so longer bonds may be left out. HSE06 often makes so wide a gap too narrow, by a few tenths of an eV or, in the widest, by over 2 eV, so levels may lie further from one edge or both than is given, and one just inside the true gap may be missed. The edges' error also passes into the formation energies of charged states, and of those with a shallow or localised carrier.", "The remaining notes are on the crystal's structure and ground state.", "The gap in r²SCAN is typically 20 to 30% too narrow, by our tests."], "caution": "Some of these results are doubtful; see the notes after them.", "structure": {"cell": {"a": 6.479, "c": 27.197}, "sites": [["Ba", "6c", 0, 0, 0.3337], ["Zr", "3a", 0, 0, 0], ["Zr", "18f", 0.0021, 0.3689, 0.8837], ["O", "6c", 0, 0, 0.2342], ["O", "6c", 0, 0, 0.4315], ["O", "18f", 0.0054, 0.2693, 0.9551], ["O", "18f", 0.0132, 0.2889, 0.1374]], "relaxed_in": "r²SCAN", "starting_structure": "a calculated one from the Materials Project"}, "values": {"host_band_gap_eV": 5.42, "stable_charges": null, "transition_levels": [{"charges": "+1/0", "above_valence_band_eV": null, "below_conduction_band_eV": null}], "formation_energy_with_fermi_level_at_valence_band_top_eV": {"+1": -4.54, "0": null}, "formation_energy_with_fermi_level_in_mid_gap_eV": -1.83, "growth_for_these_energies": {"favours_the_defect": "most", "chemical_potentials_from_elements_at_0_K_eV": {"Dy": -1.84, "Ba": -1.34}, "in_equilibrium_with": ["the phases into which the crystal would decompose, in its place", "solid ZrO₂ from the Materials Project", "solid BaZrO₃ from the Materials Project", "solid ZrO (structure by analogy)", "solid Dy₄Zr₃O₁₂ (structure by analogy)"]}}, "ground_state": {"method": "r²SCAN", "program": "our DFT code", "energy_above_hull_meV_per_atom": 34, "magnetic_order": "none"}, "notes_on_the_results": {"notes": ["Aligned by the mean electrostatic potential, HSE06's valence-band top lies 0.71 eV below r²SCAN's, and its conduction-band bottom 0.41 eV above r²SCAN's, whose gap is 4.30 eV with the supercell's settings. Unless it is said below, a deep level stays put while those edges move, so its depth changes by that edge's shift.", "The level (+1/0) isn't settled: at a charge of 0, the search for a trapped electron found only one that has at most a quarter of its orbital on any one atom, and whose depth this method can't give. Such a carrier can still be a small polaron that one atom shares with its neighbours. By r²SCAN or r²SCAN+rVV10, with the self-interaction taken out, most that we examined had over two thirds of their orbital on seven atoms.", "At a charge of +1, it has 8 O at 2.41 to 2.77 Å, where Ba had 8 O at 2.66 to 2.71 Å. At a charge of −1, it has 8 O at 2.27 to 2.68 Å, where Ba had 8 O at 2.66 to 2.71 Å.", "These energies put the crystal 34 meV per atom above its competing phases of other formulas, so it is taken as level with them, which narrows the chemical potentials' range or fixes them.", "The 4f electrons of Dy are held in the core, so any band edge, level or trapping that they would bring is left out. At a charge of −1 the extra electrons spread widely from each of the search's usual starting structures that settled in PBEsol, whose conduction band lies too low. So four distorted starting structures were relaxed again at a k-point where that band lies 0.10 eV higher. The lowest structure that kept those electrons localised was relaxed in r²SCAN at the usual k-point, and kept them there too.", "These further numbers aren't settled. At a charge of 0 the search for a trapped electron found one that is bound by 0.60 eV, but only 16% of it lies on its leading atom. The distortion that traps the electron costs 0.99 eV, so that its light would peak at 3.84 eV.", "At a charge of −1, but for the move of the conduction-band bottom to HSE06's, electrons are bound hardly more deeply than in the perfect crystal, if at all, and may lie on the host. So that charge isn't counted. Whether a charge more negative than 0 is stable isn't known, since that turns on an energy that this method can't give.", "These numbers aren't settled, and are only for information. The charges that came out stable are +1 and −1. With the Fermi level at the valence-band top, the formation energy came out at 0.83 eV or less at a charge of 0 and 4.85 eV at −1. A bound isn't a run's energy, but that of the next charge with a weakly bound carrier added. Counted from the valence-band top, the runs put the level (+1/−1) at 4.70 eV.", "O₂ is taken as no richer than at 1000 K and 1 bar, and all else is at 0 K. With the Fermi level less than 4.54 eV above the valence-band top its energy is below zero, so it would form until it had pushed the Fermi level back."]}, "run_times": {"this_property": ["Our DFT code, r²SCAN single point (25 atoms, 32 k-points): 13 s on 4 vCPUs (Intel Xeon Platinum 8259CL).", "Our DFT code, HSE06 single point with band energies (25 atoms, 25 k-points, bands at 4 k-points): 82 s on 16 vCPUs (AMD EPYC).", "Our DFT code, r²SCAN single point with band energies (25 atoms, 81 k-points, bands at 4 k-points): 16 s on 4 vCPUs (AMD EPYC).", "Our DFT code, r²SCAN DFPT Γ-point phonons, permittivity and Born charges with their ground state (25 atoms, 32 k-points, further k-points of its own for the field's response): 55 s on 16 vCPUs (Intel Xeon).", "pydefect, finite-size charge corrections, 17 runs: 2 to 4 s each on 4 vCPUs (AMD EPYC), summing to 42 s.", "Its runs, timed or not, include those on the perfect crystal, and any on an element, but not those behind its hull of competing phases."]}}